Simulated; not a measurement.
{"formula": "CrTi4S8", "space_group": "C2/m", "property": "band gap", "method": {"name": "HSE06, without phonons or spin–orbit coupling", "program": "dft", "known_error": "In our tests HSE06 left no gap in two magnets that are measured to have one of about 1 eV or more."}, "notes": ["The calculation keeps the crystal's symmetry, so it could miss a gap that needs orbitals or charges to order, or atoms to pair.", "The remaining notes are on the crystal's structure and ground state.", "Without a U, r²SCAN can turn an insulating sulfide or selenide with moments into a metal, as r²SCAN did GaV₄S₈ in our tests, though most such metals had no gap in HSE06 either.", "r²SCAN can give a metal moments that are too large, or that the real one lacks, and can choose the wrong order."], "structure": {"cell": {"a": 11.601, "b": 6.857, "c": 8.206, "beta": 134.04}, "sites": [["Cr", "2a", 0, 0, 0], ["Ti", "4h", 0, 0.262, 0.5], ["Ti", "4i", 0.2621, 0, 0.0062], ["S", "4i", 0.0308, 0, 0.3255], ["S", "4i", 0.4568, 0, 0.666], ["S", "8j", 0.2088, 0.2438, 0.1684]], "relaxed_in": "r²SCAN", "starting_structure": "a calculated one, made by putting other elements into a structure from the Materials Project or the Crystallography Open Database and relaxing it with the learned potential PET-OMat"}, "values": {"band_gap_eV": 0.0}, "ground_state": {"method": "r²SCAN", "program": "dft", "energy_above_hull_meV_per_atom": 0, "band_gap_eV": 0.0, "magnetic_order": "antiferromagnetic"}, "run_times": {"this_property": ["HSE06 single point with band energies, 2 runs (26 atoms, 36 k-points, bands at 13 k-points, spin-polarised): 83 s to 2.4 min each on 32 vCPUs (AMD EPYC).", "PBEsol+U single point, 6 runs (26 atoms, 8 k-points, spin-polarised): 15 to 91 s each on 4 vCPUs (AMD EPYC), summing to 3.7 min.", "PBEsol+U search for the lowest filling of the orbitals (26 atoms, 8 k-points, spin-polarised, light settings): 6.6 min on 4 vCPUs (AMD EPYC).", "PBEsol+U single point (26 atoms, 8 k-points, spin-polarised): 28 s on 4 vCPUs (AMD EPYC).", "Together these used 2.7 vCPU-hours."]}}